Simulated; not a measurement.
{"formula": "CrSnS3", "space_group": "P2_1/m", "property": "electric field gradients and quadrupole couplings", "method": {"name": "r²SCAN+rVV10", "program": "dft", "known_error": "In our tests on 74 crystals, none a known magnet or with a U, 83 quadrupole couplings lay typically 10% from the measured ones, but small ones can be far off, and in four salts with nearly degenerate d orbitals Fe's Mössbauer splittings were mostly 1.6 to 3 times too large."}, "notes": ["The gradients are for atoms at rest. Vzz is the tensor's principal value of largest size. A coupling is the size of eQVzz/h, for the isotope's tabulated quadrupole moment Q (Stone, IAEA, INDC(NDS)-0833, 2021). A site's number counts its element's sites in the structure's order.", "Spin–orbit coupling is left out, which can move the gradients at and beside Sn. In our tests it moved some heavy elements' by next to nothing, and Bi's in Bi₂Se₃ by over half.", "The gradients are those of the magnetic state, whose order, uneven filling of the orbitals or slight distortion can give a site a gradient or an asymmetry that the structure's symmetry forbids. Where it makes a site's atoms differ, the largest is given. An NQR line leaves out the hyperfine field of that order, which would split it.", "The remaining notes are on the crystal's structure and ground state.", "r²SCAN+rVV10 can give a metal moments that are too large, or that the real one lacks, and can choose the wrong order."], "caution": "Some of these results are doubtful; see the notes after them.", "structure": {"cell": {"a": 6.424, "b": 3.635, "c": 8.727, "beta": 91.22}, "sites": [["Cr", "2e", 0.0759, 0.25, 0.1663], ["Sn", "2e", 0.4256, 0.25, 0.794], ["S", "2e", 0.0618, 0.25, 0.6862], ["S", "2e", 0.3759, 0.25, 0.338], ["S", "2e", 0.7718, 0.25, 0.9905]], "relaxed_in": "r²SCAN+rVV10", "starting_structure": "a calculated one from the Alexandria database"}, "values": {"sites": {"Cr": {"Vzz_1e21_V_per_m2": 0.56, "asymmetry": 0.69, "isotope": "53Cr", "quadrupole_coupling_size_MHz": 2.04, "highest_NQR_line_MHz": 1.1}, "Sn": {"Vzz_1e21_V_per_m2": -5.8, "asymmetry": 0.6}, "S1": {"Vzz_1e21_V_per_m2": 8.69, "asymmetry": 0.7, "Vzz_axis": "towards a neighbouring Sn", "isotope": "33S", "quadrupole_coupling_size_MHz": 14.6, "highest_NQR_line_MHz": 7.86}, "S2": {"Vzz_1e21_V_per_m2": -6.75, "asymmetry": 0.09, "Vzz_axis": "at 30° to its shortest bond (to Cr)", "isotope": "33S", "quadrupole_coupling_size_MHz": 11.3, "highest_NQR_line_MHz": 5.67}, "S3": {"Vzz_1e21_V_per_m2": 3.2, "asymmetry": 0.17, "Vzz_axis": "along a", "isotope": "33S", "quadrupole_coupling_size_MHz": 5.37, "highest_NQR_line_MHz": 2.7}}}, "ground_state": {"method": "r²SCAN+rVV10", "program": "dft", "energy_above_hull_meV_per_atom": 76, "magnetic_order": "antiferromagnetic"}, "notes_on_the_results": {"notes": ["By Löwdin's projections, S1's p orbital along the axis of Vzz holds 1.37 electrons, and the two across it 1.61 each on average; S2's p orbital along the axis of Vzz holds 1.66 electrons, and the two across it 1.45 each on average; S3's p orbital along the axis of Vzz holds 1.53 electrons, and the two across it 1.59 each on average. These counts move charge from anions to cations, so they compare only between sites with like neighbours, and to about 0.03 electron. In our tests such counts followed large changes of a gradient, but not always those of about 10%.", "At Cr and Sn, a coarser mesh of k-points may change the gradient by up to a quarter, or by 0.04 × 10²¹ V/m² where it is small.", "The remaining notes are on the crystal's structure and ground state.", "The ground state's bands, in r²SCAN+rVV10, touch or overlap only slightly, and that functional can close a real gap."]}, "run_times": {"this_property": ["r²SCAN+rVV10 single point with electric field gradients, 2 runs (20 atoms, spin-polarised): 47 s (216 k-points) and 1.9 min (480 k-points) on 16 vCPUs (Intel Xeon).", "r²SCAN+rVV10 single point (20 atoms, 216 k-points, spin-polarised): 60 s on 16 vCPUs (Intel Xeon).", "Together these used 59 vCPU-minutes."]}}